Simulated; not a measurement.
{"formula": "CoAuAl2", "space_group": "P4/mmm", "property": "plasma frequency and Fermi velocity", "method": {"name": "r²SCAN", "program": "The DFT code and BoltzTraP2 26.3.1", "known_error": "In our tests on 28 metals, its plasma frequencies missed the measured ones by 13% in the median and were mostly too high, most of all in the magnets Fe and FeSn, at 1.7 and 2.6 times the measured."}, "notes": ["BoltzTraP2 interpolated the bands from 2976 irreducible k-points. The sums over the Fermi surface are at 300 K, without spin–orbit coupling. The plasma frequency is Drude's, unscreened. All electrons are taken to have one mean free path λ, which isn't calculated. Correlations that make electrons heavier are left out.", "These are the figures of the magnetic order that is given, and can change much with that order.", "The remaining notes are on the crystal's structure and ground state.", "r²SCAN puts the magnetic metals Cr, Fe and Co too low in energy beside many of their compounds, so one that has been made can seem unstable, most of all where that element is among its competing phases.", "r²SCAN can give a metal moments that are too large, or that the real one lacks, and can choose the wrong order."], "structure": {"cell": {"a": 3.023, "c": 6.006}, "sites": [["Co", "1a", 0, 0, 0], ["Au", "1b", 0, 0, 0.5], ["Al", "2h", 0.5, 0.5, 0.2192]], "relaxed_in": "r²SCAN", "starting_structure": "a calculated one from the Alexandria database"}, "values": {"plasma_frequency_eV": 5.71, "rms_fermi_velocity_1e5_m_per_s": 9.93, "resistivity_times_mean_free_path_1e-16_ohm_m2": 15.4, "lowest_plasma_frequency_eV": 3.48, "highest_plasma_frequency_eV": 6.54, "resistivity_times_mean_free_path_along_best_axis_1e-16_ohm_m2": 12.0, "resistivity_times_mean_free_path_along_worst_axis_1e-16_ohm_m2": 35.2}, "ground_state": {"method": "r²SCAN", "program": "dft", "energy_above_hull_meV_per_atom": 60, "magnetic_order": "antiferromagnetic"}, "notes_on_the_results": {"notes": ["The plasma frequency is 6.54 eV in the ab plane and 3.48 along c, with a root mean square of 5.71. On their own k-mesh, these sums have 0.17 states per eV and atom at the Fermi level.", "The resistivity times λ is 12.0 × 10⁻¹⁶ Ω m² in the ab plane and 35.2 along c, with a harmonic mean of 15.4."]}, "run_times": {"this_property": ["r²SCAN single point with band energies, 12 runs (8 atoms, 1,944 k-points, spin-polarised): from 12 s (bands at 459 k-points) to 26 s (bands at 320 k-points) on 16 vCPUs (AMD EPYC), summing to 4.3 min.", "BoltzTraP2, band interpolation and Boltzmann transport, 5 runs (8 atoms, 8 bands): from 17 s (84 irreducible k-points) to 1.7 min (2,976 irreducible k-points) on 4 vCPUs (AMD EPYC), summing to 2.9 min.", "Together these used 81 vCPU-minutes."]}}